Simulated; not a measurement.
{"material": "amorphous Sm₂O₃ on GaN", "family": "amorphous insulators on GaN and silicon carbide", "design": {"channel": "GaN", "host": "Sm", "guest": null, "share": 0.1, "nitrogen": 0}, "what": "one periodic stack of amorphous Sm₂O₃ and GaN(0001), with two interfaces", "formula": "Ga120Sm40H18N120O69", "method": "Quenched from the melt with the learned potential PET-MAD, and partly relaxed in r²SCAN (our DFT code) with the channel's inner planes held. The barriers use this stack's line-up, HSE06 edges for the channel, and dielectric-dependent PBE0 edges for the vibrating glass. The channel is two mirrored halves, whose backs are capped with hydrogen and face each other across a gap.", "check_against_measurements": {"summary": "Barriers for holes were compared with 18 photoemission values from three groups, mostly of simple oxides on GaN. A change of insulator within one group's values was 0.63 eV off, against 1.03 eV for predicting no change, but among the metal oxides alone it was hardly better than predicting no change. Barriers for electrons failed the same check (1.6 eV off, no better than no change), and oxynitrides, the interface's own dipole and the other properties are unchecked.", "properties": {"barrier for holes": {"bar": "missed, with an error in a change of 0.63 eV, where 0.5 was allowed and predicting no change gives 1.03", "least_change_taken_as_resolved": "0.65 eV"}}, "failed": {"barrier for electrons": "an error in a change of 1.63 eV, against a bar of 0.50 and 1.60 for predicting no change"}}, "known_limit": "Against 12 measured cases on GaN and SiC, ten of this method's conduction edges were within about 0.8 eV, as often high as low. MgO's was about 3 eV too low, and that of an oxide of Al and Ti 1.5 eV too high. So a change in the barrier for electrons between insulators was no better than predicting none. Where our DFT code holds a lanthanide's 4f shell in the core, it uses pslibrary's PAW files with an added f projector. That projector was set by agreement with VASP, so a repeat in VASP isn't wholly independent.", "caveats": ["The learned potential treated Sm as Y. DFT has Sm with its 4f shell in the core, so the edges leave out any 4f levels.", "By our own rule, a cell is partly crystallised if its cations' strongest Bragg peak is over half a perfect crystal's. Glassy ones have 0.15 to 0.4 of it, and some lie between.", "The hybrid's gaps of these glasses can miss those of real films by about 2 eV either way. Silica's is 9.9 eV against a measured 8.9 (Afanas'ev and Stesmans, 2000), and MgO's barriers on GaN are 2.3 eV for holes and 0.1 for electrons, against a measured 1.2 and 2.8 (Supardan and colleagues, 2019)."], "quench_ps": 13.8, "partly_crystallised": false, "strongest_bragg_peak_of_the_cations": 0.344, "barriers_ev": {"electrons": 0.537, "holes": 1.321}, "r2scan_gap_at_one_k_point_ev": 2.389, "largest_force_left_ev_angstrom": 0.266, "structure_from_learned_potential": {"lattice_angstrom": [[9.567, 5.524, 0.0], [-9.567, 5.524, 0.0], [0.0, 0.0, 45.719]], "sites_fractional": [["Ga", 0.0069, 0.5116, 0.6143], ["Ga", 0.169, 0.8376, 0.6145], ["Ga", 0.0047, 0.005, 0.6145], ["Ga", 0.1714, 0.3394, 0.6146], ["Ga", 0.3359, 0.6661, 0.6132], ["Ga", 0.3418, 0.1644, 0.6145], ["Ga", 0.5048, 0.4936, 0.613], ["Ga", 0.6701, 0.8336, 0.6133], ["Ga", 0.4981, 0.9899, 0.6122], ["Ga", 0.6657, 0.3225, 0.6133], ["Ga", 0.8326, 0.6651, 0.6145], ["Ga", 0.8394, 0.1738, 0.6134], ["N", 0.1731, 0.6738, 0.5992], ["N", 0.335, 0.9989, 0.599], ["N", 0.1732, 0.17, 0.6013], ["N", 0.3389, 0.4997, 0.5997], ["N", 0.5034, 0.828, 0.5984], ["N", 0.5032, 0.3286, 0.5989], ["N", 0.6688, 0.666, 0.5996], ["N", 0.8378, 0.0033, 0.6004], ["N", 0.667, 0.159, 0.599], ["N", 0.8322, 0.4972, 0.6007], ["N", 0.9991, 0.8344, 0.6007], ["N", 0.0063, 0.3417, 0.5999], ["Ga", 0.1676, 0.6679, 0.557], ["Ga", 0.3332, 0.9998, 0.5568], ["Ga", 0.1679, 0.1674, 0.5577], ["Ga", 0.334, 0.4999, 0.5571], ["Ga", 0.5003, 0.8323, 0.5564], ["Ga", 0.5002, 0.3324, 0.5567], ["Ga", 0.667, 0.6666, 0.557], ["Ga", 0.834, 0.0004, 0.5573], ["Ga", 0.6667, 0.1656, 0.5567], ["Ga", 0.8332, 0.4996, 0.5575], ["Ga", 0.9998, 0.8334, 0.5575], ["Ga", 0.0012, 0.3349, 0.5572], ["N", 0.0, 0.5, 0.5429], ["N", 0.1667, 0.8333, 0.5429], ["N", 0.0, 0.0, 0.5429], ["N", 0.1667, 0.3333, 0.5429], ["N", 0.3333, 0.6667, 0.5429], ["N", 0.3333, 0.1667, 0.5429], ["N", 0.5, 0.5, 0.5429], ["N", 0.6667, 0.8333, 0.5429], ["N", 0.5, 0.0, 0.5429], ["N", 0.6667, 0.3333, 0.5429], ["N", 0.8333, 0.6667, 0.5429], ["N", 0.8333, 0.1667, 0.5429], ["Ga", 0.0, 0.5, 0.5001], ["Ga", 0.1667, 0.8333, 0.5001], ["Ga", 0.0, 0.0, 0.5001], ["Ga", 0.1667, 0.3333, 0.5001], ["Ga", 0.3333, 0.6667, 0.5001], ["Ga", 0.3333, 0.1667, 0.5001], ["Ga", 0.5, 0.5, 0.5001], ["Ga", 0.6667, 0.8333, 0.5001], ["Ga", 0.5, 0.0, 0.5001], ["Ga", 0.6667, 0.3333, 0.5001], ["Ga", 0.8333, 0.6667, 0.5001], ["Ga", 0.8333, 0.1667, 0.5001], ["N", 0.1667, 0.6667, 0.4861], ["N", 0.3333, 1.0, 0.4861], ["N", 0.1667, 0.1667, 0.4861], ["N", 0.3333, 0.5, 0.4861], ["N", 0.5, 0.8333, 0.4861], ["N", 0.5, 0.3333, 0.4861], ["N", 0.6667, 0.6667, 0.4861], ["N", 0.8333, 1.0, 0.4861], ["N", 0.6667, 0.1667, 0.4861], ["N", 0.8333, 0.5, 0.4861], ["N", 0.0, 0.8333, 0.4861], ["N", 1.0, 0.3333, 0.4861], ["Ga", 0.1667, 0.6667, 0.4433], ["Ga", 0.3333, 1.0, 0.4433], ["Ga", 0.1667, 0.1667, 0.4433], ["Ga", 0.3333, 0.5, 0.4433], ["Ga", 0.5, 0.8333, 0.4433], ["Ga", 0.5, 0.3333, 0.4433], ["Ga", 0.6667, 0.6667, 0.4433], ["Ga", 0.8333, 1.0, 0.4433], ["Ga", 0.6667, 0.1667, 0.4433], ["Ga", 0.8333, 0.5, 0.4433], ["Ga", 0.0, 0.8333, 0.4433], ["Ga", 1.0, 0.3333, 0.4433], ["N", 0.0, 0.5, 0.4293], ["N", 0.1667, 0.8333, 0.4293], ["N", 0.0, 0.0, 0.4293], ["N", 0.1667, 0.3333, 0.4293], ["N", 0.3333, 0.6667, 0.4293], ["N", 0.3333, 0.1667, 0.4293], ["N", 0.5, 0.5, 0.4293], ["N", 0.6667, 0.8333, 0.4293], ["N", 0.5, 0.0, 0.4293], ["N", 0.6667, 0.3333, 0.4293], ["N", 0.8333, 0.6667, 0.4293], ["N", 0.8333, 0.1667, 0.4293], ["Ga", 0.0, 0.5, 0.3865], ["Ga", 0.1667, 0.8333, 0.3865], ["Ga", 0.0, 0.0, 0.3865], ["Ga", 0.1667, 0.3333, 0.3865], ["Ga", 0.3333, 0.6667, 0.3865], ["Ga", 0.3333, 0.1667, 0.3865], ["Ga", 0.5, 0.5, 0.3865], ["Ga", 0.6667, 0.8333, 0.3865], ["Ga", 0.5, 0.0, 0.3865], ["Ga", 0.6667, 0.3333, 0.3865], ["Ga", 0.8333, 0.6667, 0.3865], ["Ga", 0.8333, 0.1667, 0.3865], ["N", 0.1667, 0.6667, 0.3725], ["N", 0.3333, 1.0, 0.3725], ["N", 0.1667, 0.1667, 0.3725], ["N", 0.3333, 0.5, 0.3725], ["N", 0.5, 0.8333, 0.3725], ["N", 0.5, 0.3333, 0.3725], ["N", 0.6667, 0.6667, 0.3725], ["N", 0.8333, 1.0, 0.3725], ["N", 0.6667, 0.1667, 0.3725], ["N", 0.8333, 0.5, 0.3725], ["N", 0.0, 0.8333, 0.3725], ["N", 1.0, 0.3333, 0.3725], ["H", 0.3333, 1.0, 0.3502], ["H", 0.1667, 0.1667, 0.3502], ["H", 0.3333, 0.5, 0.3502], ["H", 0.5, 0.8333, 0.3502], ["H", 0.6667, 0.6667, 0.3502], ["H", 0.6667, 0.1667, 0.3502], ["H", 0.8333, 0.5, 0.3502], ["H", 0.0, 0.8333, 0.3502], ["H", 1.0, 0.3333, 0.3502], ["Ga", 0.9959, 0.4954, 0.0011], ["Ga", 0.1668, 0.8349, 0.0018], ["Ga", 0.9995, 0.0001, 0.9994], ["Ga", 0.1678, 0.3339, 0.0013], ["Ga", 0.3313, 0.6638, 0.9985], ["Ga", 0.3338, 0.166, 0.9996], ["Ga", 0.499, 0.5004, 0.0016], ["Ga", 0.6691, 0.8333, 0.0009], ["Ga", 0.5008, 0.9992, 0.0009], ["Ga", 0.6651, 0.3324, 0.9994], ["Ga", 0.8355, 0.664, 0.9993], ["Ga", 0.8331, 0.1642, 0.9975], ["N", 0.1657, 0.6647, 0.0136], ["N", 0.3352, 0.0011, 0.0145], ["N", 0.1671, 0.1651, 0.0139], ["N", 0.3333, 0.5025, 0.0148], ["N", 0.4987, 0.8298, 0.0134], ["N", 0.4992, 0.3323, 0.014], ["N", 0.6693, 0.6667, 0.014], ["N", 0.8338, 0.0007, 0.0138], ["N", 0.6689, 0.1668, 0.0133], ["N", 0.8308, 0.4971, 0.0144], ["N", 0.998, 0.8327, 0.0141], ["N", 0.9974, 0.3295, 0.014], ["Ga", 0.167, 0.6661, 0.0566], ["Ga", 0.3339, 0.0007, 0.057], ["Ga", 0.1668, 0.1661, 0.0566], ["Ga", 0.3334, 0.5009, 0.0571], ["Ga", 0.4995, 0.8324, 0.0565], ["Ga", 0.5, 0.3329, 0.0567], ["Ga", 0.6676, 0.6668, 0.0567], ["Ga", 0.8339, 0.0009, 0.0565], ["Ga", 0.6679, 0.1672, 0.0562], ["Ga", 0.8327, 0.4997, 0.0568], ["Ga", 0.9991, 0.8332, 0.0567], ["Ga", 0.9991, 0.3322, 0.0566], ["N", 0.0, 0.5, 0.0708], ["N", 0.1667, 0.8333, 0.0708], ["N", 0.0, 0.0, 0.0708], ["N", 0.1667, 0.3333, 0.0708], ["N", 0.3333, 0.6667, 0.0708], ["N", 0.3333, 0.1667, 0.0708], ["N", 0.5, 0.5, 0.0708], ["N", 0.6667, 0.8333, 0.0708], ["N", 0.5, 0.0, 0.0708], ["N", 0.6667, 0.3333, 0.0708], ["N", 0.8333, 0.6667, 0.0708], ["N", 0.8333, 0.1667, 0.0708], ["Ga", 0.0, 0.5, 0.1136], ["Ga", 0.1667, 0.8333, 0.1136], ["Ga", 0.0, 0.0, 0.1136], ["Ga", 0.1667, 0.3333, 0.1136], ["Ga", 0.3333, 0.6667, 0.1136], ["Ga", 0.3333, 0.1667, 0.1136], ["Ga", 0.5, 0.5, 0.1136], ["Ga", 0.6667, 0.8333, 0.1136], ["Ga", 0.5, 0.0, 0.1136], ["Ga", 0.6667, 0.3333, 0.1136], ["Ga", 0.8333, 0.6667, 0.1136], ["Ga", 0.8333, 0.1667, 0.1136], ["N", 0.1667, 0.6667, 0.1276], ["N", 0.3333, 1.0, 0.1276], ["N", 0.1667, 0.1667, 0.1276], ["N", 0.3333, 0.5, 0.1276], ["N", 0.5, 0.8333, 0.1276], ["N", 0.5, 0.3333, 0.1276], ["N", 0.6667, 0.6667, 0.1276], ["N", 0.8333, 1.0, 0.1276], ["N", 0.6667, 0.1667, 0.1276], ["N", 0.8333, 0.5, 0.1276], ["N", 0.0, 0.8333, 0.1276], ["N", 1.0, 0.3333, 0.1276], ["Ga", 0.1667, 0.6667, 0.1704], ["Ga", 0.3333, 1.0, 0.1704], ["Ga", 0.1667, 0.1667, 0.1704], ["Ga", 0.3333, 0.5, 0.1704], ["Ga", 0.5, 0.8333, 0.1704], ["Ga", 0.5, 0.3333, 0.1704], ["Ga", 0.6667, 0.6667, 0.1704], ["Ga", 0.8333, 1.0, 0.1704], ["Ga", 0.6667, 0.1667, 0.1704], ["Ga", 0.8333, 0.5, 0.1704], ["Ga", 0.0, 0.8333, 0.1704], ["Ga", 1.0, 0.3333, 0.1704], ["N", 0.0, 0.5, 0.1844], ["N", 0.1667, 0.8333, 0.1844], ["N", 0.0, 0.0, 0.1844], ["N", 0.1667, 0.3333, 0.1844], ["N", 0.3333, 0.6667, 0.1844], ["N", 0.3333, 0.1667, 0.1844], ["N", 0.5, 0.5, 0.1844], ["N", 0.6667, 0.8333, 0.1844], ["N", 0.5, 0.0, 0.1844], ["N", 0.6667, 0.3333, 0.1844], ["N", 0.8333, 0.6667, 0.1844], ["N", 0.8333, 0.1667, 0.1844], ["Ga", 0.0, 0.5, 0.2272], ["Ga", 0.1667, 0.8333, 0.2272], ["Ga", 0.0, 0.0, 0.2272], ["Ga", 0.1667, 0.3333, 0.2272], ["Ga", 0.3333, 0.6667, 0.2272], ["Ga", 0.3333, 0.1667, 0.2272], ["Ga", 0.5, 0.5, 0.2272], ["Ga", 0.6667, 0.8333, 0.2272], ["Ga", 0.5, 0.0, 0.2272], ["Ga", 0.6667, 0.3333, 0.2272], ["Ga", 0.8333, 0.6667, 0.2272], ["Ga", 0.8333, 0.1667, 0.2272], ["N", 0.1667, 0.6667, 0.2412], ["N", 0.3333, 1.0, 0.2412], ["N", 0.1667, 0.1667, 0.2412], ["N", 0.3333, 0.5, 0.2412], ["N", 0.5, 0.8333, 0.2412], ["N", 0.5, 0.3333, 0.2412], ["N", 0.6667, 0.6667, 0.2412], ["N", 0.8333, 1.0, 0.2412], ["N", 0.6667, 0.1667, 0.2412], ["N", 0.8333, 0.5, 0.2412], ["N", 0.0, 0.8333, 0.2412], ["N", 1.0, 0.3333, 0.2412], ["H", 0.3333, 1.0, 0.2635], ["H", 0.1667, 0.1667, 0.2635], ["H", 0.3333, 0.5, 0.2635], ["H", 0.5, 0.8333, 0.2635], ["H", 0.6667, 0.6667, 0.2635], ["H", 0.6667, 0.1667, 0.2635], ["H", 0.8333, 0.5, 0.2635], ["H", 0.0, 0.8333, 0.2635], ["H", 1.0, 0.3333, 0.2635], ["Sm", 0.5023, 0.0935, 0.6794], ["Sm", 0.6256, 0.6247, 0.7468], ["O", 0.6512, 0.9605, 0.8281], ["O", 0.0014, 0.4923, 0.9057], ["O", 0.2908, 0.5819, 0.7885], ["O", 0.6729, 0.8315, 0.6542], ["Sm", 0.1346, 0.6212, 0.8127], ["O", 0.4883, 0.1174, 0.8455], ["O", 0.7915, 0.6253, 0.8981], ["O", 0.1384, 0.956, 0.8476], ["Sm", 0.1695, 0.0817, 0.8089], ["O", 0.6256, 0.2442, 0.7597], ["O", 0.6484, 0.2833, 0.6532], ["Sm", 0.3113, 0.9376, 0.8676], ["O", 0.1644, 0.8398, 0.9617], ["Sm", 0.1447, 0.6717, 0.9363], ["O", 0.5671, 0.4498, 0.7142], ["O", 0.1588, 0.8524, 0.6545], ["O", 0.003, 0.9451, 0.7791], ["Sm", 0.014, 0.0771, 0.7431], ["Sm", 0.2323, 0.7399, 0.6812], ["O", 0.6734, 0.0656, 0.7078], ["Sm", 0.4657, 0.7822, 0.8097], ["Sm", 0.5517, 0.8907, 0.7383], ["Sm", 0.5539, 0.1197, 0.7996], ["O", 0.9887, 0.9635, 0.8986], ["O", 0.2388, 0.1385, 0.7226], ["Sm", 0.9702, 0.5897, 0.7414], ["O", 0.9966, 0.2293, 0.7135], ["O", 0.9978, 0.9998, 0.9589], ["O", 0.081, 0.7785, 0.715], ["O", 0.6508, 0.8039, 0.9034], ["O", 0.1526, 0.5546, 0.7134], ["Sm", 0.9157, 0.4002, 0.8636], ["O", 0.38, 0.9154, 0.714], ["O", 0.3549, 0.1562, 0.6554], ["O", 0.6238, 0.7868, 0.7753], ["O", 0.1795, 0.3492, 0.9618], ["Sm", 0.0805, 0.1539, 0.8705], ["O", 0.7734, 0.258, 0.8284], ["O", 0.5065, 0.9959, 0.9606], ["O", 0.1657, 0.3021, 0.9049], ["O", 0.3359, 0.1633, 0.9585], ["Sm", 0.9579, 0.2562, 0.803], ["Sm", 0.2109, 0.1956, 0.6765], ["O", 0.6793, 0.2914, 0.8943], ["Sm", 0.8436, 0.9916, 0.9279], ["O", 0.4944, 0.9707, 0.8991], ["Sm", 0.1998, 0.4587, 0.7502], ["Sm", 0.7732, 0.5588, 0.812], ["O", 0.1463, 0.8123, 0.9013], ["O", 0.5229, 0.4816, 0.653], ["O", 0.4569, 0.4516, 0.7705], ["Sm", 0.2483, 0.9135, 0.7509], ["Sm", 0.6691, 0.0863, 0.8664], ["O", 0.4922, 0.5076, 0.9616], ["Sm", 0.3563, 0.4394, 0.8136], ["Sm", 0.8094, 0.4708, 0.9285], ["O", 0.7952, 0.5973, 0.7658], ["Sm", 0.7012, 0.4623, 0.6779], ["O", 0.5064, 0.4698, 0.9001], ["Sm", 0.4468, 0.2786, 0.7472], ["Sm", 0.8047, 0.2425, 0.7376], ["O", 0.8605, 0.197, 0.6532], ["Sm", 0.8121, 0.0186, 0.6794], ["Sm", 0.4827, 0.2957, 0.8677], ["O", 0.3357, 0.6538, 0.6537], ["O", 0.8767, 0.9097, 0.7119], ["Sm", 0.0155, 0.3859, 0.6786], ["O", 0.6554, 0.3252, 0.9587], ["O", 0.8435, 0.4167, 0.708], ["O", 0.4656, 0.9428, 0.6511], ["O", 0.2824, 0.2574, 0.8426], ["O", 0.9862, 0.4881, 0.9605], ["O", 0.6748, 0.834, 0.9597], ["Sm", 0.6627, 0.6472, 0.9354], ["O", 0.0132, 0.0238, 0.6566], ["O", 0.0803, 0.4163, 0.8359], ["Sm", 0.5153, 0.1511, 0.9311], ["O", 0.3485, 0.108, 0.7819], ["O", 0.4469, 0.9216, 0.7751], ["O", 0.9895, 0.417, 0.7674], ["O", 0.9477, 0.5911, 0.8404], ["Sm", 0.5047, 0.837, 0.934], ["Sm", 0.9656, 0.7775, 0.8708], ["O", 0.7981, 0.7462, 0.8353], ["O", 0.3004, 0.7918, 0.8352], ["O", 0.3246, 0.6749, 0.9563], ["O", 0.1763, 0.3478, 0.6555], ["O", 0.576, 0.458, 0.834], ["O", 0.5008, 0.692, 0.7189], ["O", 0.4528, 0.6252, 0.8397], ["O", 0.3403, 0.1367, 0.9013], ["O", 0.8293, 0.0912, 0.7685], ["O", 0.0309, 0.5534, 0.6536], ["Sm", 0.6132, 0.6452, 0.8671], ["O", 0.12, 0.726, 0.7744], ["Sm", 0.5022, 0.6431, 0.6733], ["Sm", 0.1529, 0.9846, 0.932], ["Sm", 0.811, 0.9128, 0.8034], ["O", 0.8277, 0.6418, 0.959], ["O", 0.8768, 0.1641, 0.8905], ["O", 0.9748, 0.0946, 0.8277], ["Sm", 0.3382, 0.3438, 0.9334], ["Sm", 0.981, 0.8313, 0.6801], ["Sm", 0.0176, 0.3259, 0.9325], ["O", 0.1533, 0.2682, 0.7788], ["O", 0.8247, 0.6604, 0.6556], ["O", 0.8443, 0.157, 0.9566]]}, "structure_after_r2scan": {"lattice_angstrom": [[9.567, 5.524, 0.0], [-9.567, 5.524, 0.0], [0.0, 0.0, 45.719]], "sites_fractional": [["Ga", 0.9984, 0.5122, 0.6127], ["Ga", 0.1691, 0.8379, 0.6129], ["Ga", 0.0042, 0.006, 0.6133], ["Ga", 0.1769, 0.3431, 0.6133], ["Ga", 0.3309, 0.6656, 0.6121], ["Ga", 0.3415, 0.1651, 0.6133], ["Ga", 0.5081, 0.4946, 0.611], ["Ga", 0.6616, 0.8268, 0.6122], ["Ga", 0.4996, 0.9926, 0.6124], ["Ga", 0.6651, 0.3249, 0.6105], ["Ga", 0.8335, 0.671, 0.6115], ["Ga", 0.8422, 0.1783, 0.6132], ["N", 0.1681, 0.6721, 0.5985], ["N", 0.3369, 0.9998, 0.5986], ["N", 0.1728, 0.1713, 0.6006], ["N", 0.3423, 0.5037, 0.5988], ["N", 0.4985, 0.8289, 0.5981], ["N", 0.501, 0.3271, 0.5973], ["N", 0.6679, 0.6675, 0.5976], ["N", 0.8338, 0.0017, 0.6011], ["N", 0.6687, 0.1596, 0.5984], ["N", 0.8279, 0.5002, 0.5983], ["N", 0.0022, 0.8389, 0.5992], ["N", 0.0093, 0.3455, 0.5997], ["Ga", 0.167, 0.6677, 0.5565], ["Ga", 0.3338, 0.0001, 0.5566], ["Ga", 0.168, 0.1676, 0.5573], ["Ga", 0.3345, 0.5007, 0.5566], ["Ga", 0.4996, 0.8327, 0.5563], ["Ga", 0.4996, 0.3322, 0.5557], ["Ga", 0.6667, 0.6668, 0.5559], ["Ga", 0.8331, 0.0001, 0.5575], ["Ga", 0.6666, 0.165, 0.5563], ["Ga", 0.8327, 0.5001, 0.5562], ["Ga", 0.0005, 0.8343, 0.5567], ["Ga", 0.0016, 0.3355, 0.5571], ["N", 0.0, 0.5, 0.5429], ["N", 0.1667, 0.8333, 0.5429], ["N", 0.0, 0.0, 0.5429], ["N", 0.1667, 0.3333, 0.5429], ["N", 0.3333, 0.6667, 0.5429], ["N", 0.3333, 0.1667, 0.5429], ["N", 0.5, 0.5, 0.5429], ["N", 0.6667, 0.8333, 0.5429], ["N", 0.5, 0.0, 0.5429], ["N", 0.6667, 0.3333, 0.5429], ["N", 0.8333, 0.6667, 0.5429], ["N", 0.8333, 0.1667, 0.5429], ["Ga", 0.0, 0.5, 0.5001], ["Ga", 0.1667, 0.8333, 0.5001], ["Ga", 0.0, 0.0, 0.5001], ["Ga", 0.1667, 0.3333, 0.5001], ["Ga", 0.3333, 0.6667, 0.5001], ["Ga", 0.3333, 0.1667, 0.5001], ["Ga", 0.5, 0.5, 0.5001], ["Ga", 0.6667, 0.8333, 0.5001], ["Ga", 0.5, 0.0, 0.5001], ["Ga", 0.6667, 0.3333, 0.5001], ["Ga", 0.8333, 0.6667, 0.5001], ["Ga", 0.8333, 0.1667, 0.5001], ["N", 0.1667, 0.6667, 0.4861], ["N", 0.3333, 1.0, 0.4861], ["N", 0.1667, 0.1667, 0.4861], ["N", 0.3333, 0.5, 0.4861], ["N", 0.5, 0.8333, 0.4861], ["N", 0.5, 0.3333, 0.4861], ["N", 0.6667, 0.6667, 0.4861], ["N", 0.8333, 1.0, 0.4861], ["N", 0.6667, 0.1667, 0.4861], ["N", 0.8333, 0.5, 0.4861], ["N", 0.0, 0.8333, 0.4861], ["N", 1.0, 0.3333, 0.4861], ["Ga", 0.1667, 0.6667, 0.4433], ["Ga", 0.3333, 1.0, 0.4433], ["Ga", 0.1667, 0.1667, 0.4433], ["Ga", 0.3333, 0.5, 0.4433], ["Ga", 0.5, 0.8333, 0.4433], ["Ga", 0.5, 0.3333, 0.4433], ["Ga", 0.6667, 0.6667, 0.4433], ["Ga", 0.8333, 1.0, 0.4433], ["Ga", 0.6667, 0.1667, 0.4433], ["Ga", 0.8333, 0.5, 0.4433], ["Ga", 0.0, 0.8333, 0.4433], ["Ga", 1.0, 0.3333, 0.4433], ["N", 0.0, 0.5, 0.4293], ["N", 0.1667, 0.8333, 0.4293], ["N", 0.0, 0.0, 0.4293], ["N", 0.1667, 0.3333, 0.4293], ["N", 0.3333, 0.6667, 0.4293], ["N", 0.3333, 0.1667, 0.4293], ["N", 0.5, 0.5, 0.4293], ["N", 0.6667, 0.8333, 0.4293], ["N", 0.5, 0.0, 0.4293], ["N", 0.6667, 0.3333, 0.4293], ["N", 0.8333, 0.6667, 0.4293], ["N", 0.8333, 0.1667, 0.4293], ["Ga", 0.0, 0.5, 0.3865], ["Ga", 0.1667, 0.8333, 0.3865], ["Ga", 0.0, 0.0, 0.3865], ["Ga", 0.1667, 0.3333, 0.3865], ["Ga", 0.3333, 0.6667, 0.3865], ["Ga", 0.3333, 0.1667, 0.3865], ["Ga", 0.5, 0.5, 0.3865], ["Ga", 0.6667, 0.8333, 0.3865], ["Ga", 0.5, 0.0, 0.3865], ["Ga", 0.6667, 0.3333, 0.3865], ["Ga", 0.8333, 0.6667, 0.3865], ["Ga", 0.8333, 0.1667, 0.3865], ["N", 0.1667, 0.6667, 0.3725], ["N", 0.3333, 1.0, 0.3725], ["N", 0.1667, 0.1667, 0.3725], ["N", 0.3333, 0.5, 0.3725], ["N", 0.5, 0.8333, 0.3725], ["N", 0.5, 0.3333, 0.3725], ["N", 0.6667, 0.6667, 0.3725], ["N", 0.8333, 1.0, 0.3725], ["N", 0.6667, 0.1667, 0.3725], ["N", 0.8333, 0.5, 0.3725], ["N", 0.0, 0.8333, 0.3725], ["N", 1.0, 0.3333, 0.3725], ["H", 0.3333, 1.0, 0.3502], ["H", 0.1667, 0.1667, 0.3502], ["H", 0.3333, 0.5, 0.3502], ["H", 0.5, 0.8333, 0.3502], ["H", 0.6667, 0.6667, 0.3502], ["H", 0.6667, 0.1667, 0.3502], ["H", 0.8333, 0.5, 0.3502], ["H", 0.0, 0.8333, 0.3502], ["H", 1.0, 0.3333, 0.3502], ["Ga", 0.9926, 0.493, 0.0029], ["Ga", 0.1666, 0.8381, 0.0048], ["Ga", 0.9957, 0.9987, 0.0008], ["Ga", 0.166, 0.3301, 0.0026], ["Ga", 0.3292, 0.6608, 0.9999], ["Ga", 0.3327, 0.1661, 0.0011], ["Ga", 0.498, 0.5003, 0.0025], ["Ga", 0.6668, 0.8343, 0.0017], ["Ga", 0.4982, 0.9967, 0.0019], ["Ga", 0.6633, 0.3331, 0.0007], ["Ga", 0.838, 0.665, 0.0005], ["Ga", 0.8298, 0.1643, 0.9985], ["N", 0.1636, 0.6643, 0.0141], ["N", 0.3366, 0.0031, 0.016], ["N", 0.1648, 0.1622, 0.015], ["N", 0.3311, 0.4997, 0.0155], ["N", 0.496, 0.8277, 0.0144], ["N", 0.4978, 0.3332, 0.015], ["N", 0.6699, 0.6677, 0.0141], ["N", 0.8308, 0.0012, 0.0147], ["N", 0.6658, 0.1661, 0.0139], ["N", 0.829, 0.4968, 0.0155], ["N", 0.9964, 0.8334, 0.0156], ["N", 0.9963, 0.328, 0.0147], ["Ga", 0.1668, 0.6659, 0.057], ["Ga", 0.3347, 0.0015, 0.0578], ["Ga", 0.1666, 0.1657, 0.0571], ["Ga", 0.3331, 0.5004, 0.0575], ["Ga", 0.4993, 0.8322, 0.0569], ["Ga", 0.4998, 0.333, 0.0571], ["Ga", 0.6679, 0.6672, 0.0567], ["Ga", 0.8334, 0.001, 0.0569], ["Ga", 0.6675, 0.1671, 0.0565], ["Ga", 0.8323, 0.4997, 0.0574], ["Ga", 0.9985, 0.8334, 0.0575], ["Ga", 0.9989, 0.3317, 0.057], ["N", 0.0, 0.5, 0.0708], ["N", 0.1667, 0.8333, 0.0708], ["N", 0.0, 0.0, 0.0708], ["N", 0.1667, 0.3333, 0.0708], ["N", 0.3333, 0.6667, 0.0708], ["N", 0.3333, 0.1667, 0.0708], ["N", 0.5, 0.5, 0.0708], ["N", 0.6667, 0.8333, 0.0708], ["N", 0.5, 0.0, 0.0708], ["N", 0.6667, 0.3333, 0.0708], ["N", 0.8333, 0.6667, 0.0708], ["N", 0.8333, 0.1667, 0.0708], ["Ga", 0.0, 0.5, 0.1136], ["Ga", 0.1667, 0.8333, 0.1136], ["Ga", 0.0, 0.0, 0.1136], ["Ga", 0.1667, 0.3333, 0.1136], ["Ga", 0.3333, 0.6667, 0.1136], ["Ga", 0.3333, 0.1667, 0.1136], ["Ga", 0.5, 0.5, 0.1136], ["Ga", 0.6667, 0.8333, 0.1136], ["Ga", 0.5, 0.0, 0.1136], ["Ga", 0.6667, 0.3333, 0.1136], ["Ga", 0.8333, 0.6667, 0.1136], ["Ga", 0.8333, 0.1667, 0.1136], ["N", 0.1667, 0.6667, 0.1276], ["N", 0.3333, 1.0, 0.1276], ["N", 0.1667, 0.1667, 0.1276], ["N", 0.3333, 0.5, 0.1276], ["N", 0.5, 0.8333, 0.1276], ["N", 0.5, 0.3333, 0.1276], ["N", 0.6667, 0.6667, 0.1276], ["N", 0.8333, 1.0, 0.1276], ["N", 0.6667, 0.1667, 0.1276], ["N", 0.8333, 0.5, 0.1276], ["N", 0.0, 0.8333, 0.1276], ["N", 1.0, 0.3333, 0.1276], ["Ga", 0.1667, 0.6667, 0.1704], ["Ga", 0.3333, 1.0, 0.1704], ["Ga", 0.1667, 0.1667, 0.1704], ["Ga", 0.3333, 0.5, 0.1704], ["Ga", 0.5, 0.8333, 0.1704], ["Ga", 0.5, 0.3333, 0.1704], ["Ga", 0.6667, 0.6667, 0.1704], ["Ga", 0.8333, 1.0, 0.1704], ["Ga", 0.6667, 0.1667, 0.1704], ["Ga", 0.8333, 0.5, 0.1704], ["Ga", 0.0, 0.8333, 0.1704], ["Ga", 1.0, 0.3333, 0.1704], ["N", 0.0, 0.5, 0.1844], ["N", 0.1667, 0.8333, 0.1844], ["N", 0.0, 0.0, 0.1844], ["N", 0.1667, 0.3333, 0.1844], ["N", 0.3333, 0.6667, 0.1844], ["N", 0.3333, 0.1667, 0.1844], ["N", 0.5, 0.5, 0.1844], ["N", 0.6667, 0.8333, 0.1844], ["N", 0.5, 0.0, 0.1844], ["N", 0.6667, 0.3333, 0.1844], ["N", 0.8333, 0.6667, 0.1844], ["N", 0.8333, 0.1667, 0.1844], ["Ga", 0.0, 0.5, 0.2272], ["Ga", 0.1667, 0.8333, 0.2272], ["Ga", 0.0, 0.0, 0.2272], ["Ga", 0.1667, 0.3333, 0.2272], ["Ga", 0.3333, 0.6667, 0.2272], ["Ga", 0.3333, 0.1667, 0.2272], ["Ga", 0.5, 0.5, 0.2272], ["Ga", 0.6667, 0.8333, 0.2272], ["Ga", 0.5, 0.0, 0.2272], ["Ga", 0.6667, 0.3333, 0.2272], ["Ga", 0.8333, 0.6667, 0.2272], ["Ga", 0.8333, 0.1667, 0.2272], ["N", 0.1667, 0.6667, 0.2412], ["N", 0.3333, 1.0, 0.2412], ["N", 0.1667, 0.1667, 0.2412], ["N", 0.3333, 0.5, 0.2412], ["N", 0.5, 0.8333, 0.2412], ["N", 0.5, 0.3333, 0.2412], ["N", 0.6667, 0.6667, 0.2412], ["N", 0.8333, 1.0, 0.2412], ["N", 0.6667, 0.1667, 0.2412], ["N", 0.8333, 0.5, 0.2412], ["N", 0.0, 0.8333, 0.2412], ["N", 1.0, 0.3333, 0.2412], ["H", 0.3333, 1.0, 0.2635], ["H", 0.1667, 0.1667, 0.2635], ["H", 0.3333, 0.5, 0.2635], ["H", 0.5, 0.8333, 0.2635], ["H", 0.6667, 0.6667, 0.2635], ["H", 0.6667, 0.1667, 0.2635], ["H", 0.8333, 0.5, 0.2635], ["H", 0.0, 0.8333, 0.2635], ["H", 1.0, 0.3333, 0.2635], ["Sm", 0.5193, 0.1209, 0.6798], ["Sm", 0.6513, 0.6504, 0.7435], ["O", 0.6815, 0.0044, 0.8249], ["O", 0.0099, 0.51, 0.9068], ["O", 0.3161, 0.6091, 0.7857], ["O", 0.6394, 0.8072, 0.6524], ["Sm", 0.1499, 0.6324, 0.8097], ["O", 0.5026, 0.1309, 0.8459], ["O", 0.7982, 0.6342, 0.8991], ["O", 0.1469, 0.9745, 0.8494], ["Sm", 0.1898, 0.0978, 0.8083], ["O", 0.6598, 0.2784, 0.7594], ["O", 0.6617, 0.2913, 0.6498], ["Sm", 0.32, 0.9474, 0.8682], ["O", 0.1704, 0.8574, 0.9655], ["Sm", 0.1381, 0.6781, 0.9414], ["O", 0.582, 0.4725, 0.7093], ["O", 0.1649, 0.8549, 0.6526], ["O", 0.0204, 0.9519, 0.7776], ["Sm", 0.0222, 0.0858, 0.7416], ["Sm", 0.2678, 0.7775, 0.683], ["O", 0.694, 0.0886, 0.705], ["Sm", 0.4875, 0.8065, 0.8097], ["Sm", 0.5795, 0.912, 0.7382], ["Sm", 0.5809, 0.1442, 0.7998], ["O", 0.9864, 0.9661, 0.8995], ["O", 0.2587, 0.1447, 0.7227], ["Sm", 0.9884, 0.6107, 0.7412], ["O", 0.0516, 0.271, 0.7135], ["O", 0.9829, 0.9957, 0.9609], ["O", 0.1047, 0.8054, 0.7142], ["O", 0.6548, 0.8143, 0.9033], ["O", 0.1705, 0.5798, 0.7121], ["Sm", 0.9705, 0.4114, 0.8641], ["O", 0.408, 0.947, 0.7147], ["O", 0.3588, 0.1598, 0.6536], ["O", 0.6416, 0.8015, 0.7748], ["O", 0.1732, 0.3299, 0.9632], ["Sm", 0.101, 0.1608, 0.8713], ["O", 0.7981, 0.3092, 0.8275], ["O", 0.4943, 0.9837, 0.9619], ["O", 0.1771, 0.3389, 0.9026], ["O", 0.3363, 0.1678, 0.9606], ["Sm", 0.9636, 0.2598, 0.8015], ["Sm", 0.2135, 0.1988, 0.6769], ["O", 0.6722, 0.288, 0.8962], ["Sm", 0.8372, 0.9994, 0.9276], ["O", 0.5028, 0.9801, 0.8999], ["Sm", 0.2349, 0.476, 0.7467], ["Sm", 0.7861, 0.533, 0.8127], ["O", 0.1618, 0.8251, 0.9042], ["O", 0.5347, 0.4783, 0.6498], ["O", 0.4572, 0.4719, 0.7653], ["Sm", 0.2698, 0.9451, 0.751], ["Sm", 0.6798, 0.1059, 0.8682], ["O", 0.493, 0.5138, 0.963], ["Sm", 0.3619, 0.4543, 0.8131], ["Sm", 0.8068, 0.4698, 0.9274], ["O", 0.8033, 0.6039, 0.7666], ["Sm", 0.7353, 0.4835, 0.6731], ["O", 0.5215, 0.4852, 0.9015], ["Sm", 0.473, 0.3032, 0.7454], ["Sm", 0.8305, 0.2661, 0.7353], ["O", 0.879, 0.2056, 0.6525], ["Sm", 0.7936, 0.0027, 0.6744], ["Sm", 0.4956, 0.3105, 0.8683], ["O", 0.3064, 0.6421, 0.6521], ["O", 0.8586, 0.9042, 0.7116], ["Sm", 0.0454, 0.4155, 0.6758], ["O", 0.6511, 0.3328, 0.9607], ["O", 0.8658, 0.4392, 0.706], ["O", 0.4782, 0.9549, 0.6522], ["O", 0.2975, 0.2701, 0.8429], ["O", 0.9768, 0.4813, 0.9628], ["O", 0.6671, 0.839, 0.961], ["Sm", 0.674, 0.6577, 0.9378], ["O", 0.0137, 0.029, 0.6552], ["O", 0.1248, 0.4257, 0.8324], ["Sm", 0.5099, 0.1509, 0.9335], ["O", 0.3802, 0.1409, 0.7825], ["O", 0.4661, 0.9447, 0.7739], ["O", 0.0141, 0.4409, 0.7674], ["O", 0.9757, 0.6001, 0.8427], ["Sm", 0.4907, 0.8237, 0.9333], ["Sm", 0.9783, 0.7759, 0.8712], ["O", 0.8135, 0.7415, 0.8352], ["O", 0.3126, 0.8085, 0.8342], ["O", 0.3141, 0.6572, 0.9585], ["O", 0.2084, 0.3677, 0.6539], ["O", 0.5818, 0.4673, 0.8319], ["O", 0.4892, 0.6968, 0.7182], ["O", 0.4608, 0.6429, 0.8408], ["O", 0.3336, 0.1547, 0.9021], ["O", 0.8392, 0.0983, 0.7645], ["O", 0.9796, 0.5436, 0.6512], ["Sm", 0.6282, 0.6587, 0.8672], ["O", 0.1337, 0.7551, 0.7746], ["Sm", 0.4716, 0.6085, 0.673], ["Sm", 0.1494, 0.9922, 0.9339], ["Sm", 0.8311, 0.9081, 0.8042], ["O", 0.8484, 0.6534, 0.9603], ["O", 0.8916, 0.1846, 0.8913], ["O", 0.9874, 0.1029, 0.828], ["Sm", 0.3419, 0.351, 0.9328], ["Sm", 0.988, 0.838, 0.6789], ["Sm", 0.0187, 0.3326, 0.9344], ["O", 0.1624, 0.2737, 0.7782], ["O", 0.825, 0.6888, 0.6513], ["O", 0.8316, 0.1611, 0.958]]}, "definitions": "The barrier for holes is the channel's valence edge less the insulator's, and that for electrons is the insulator's conduction edge less the channel's. By our own rule, the glass's valence edge passes over one filled level for every 20 anions, which in oxides usually puts it 0.2 to 0.7 eV under the highest, and with nitrogen can put it further. Its conduction edge passes over up to as many empty levels that are spread over fewer than ten atoms.", "run_times": ["r²SCAN and HSE06 on the channel's crystal in our DFT code (4 atoms): 11 s on 16 vCPUs (Intel Xeon).", "melt, quench and vibrations of the glass with PET-MAD, 6 runs (95 atoms): 1,280 to 1,773 s each on 4 vCPUs (AMD EPYC).", "r²SCAN relaxation of the glass in our DFT code, 6 runs (95 atoms): 160 to 521 s each on 16 vCPUs (AMD EPYC, Intel Xeon).", "levels of the glass in our DFT code, once with HSE06 and twice with dielectric-dependent PBE0, 6 runs (95 atoms): 225 to 435 s each on 16 vCPUs (AMD EPYC, Intel Xeon).", "melt and quench of the insulator on the channel with PET-MAD, 10 runs (277 atoms): 1,149 to 1,842 s each on 16 vCPUs (AMD EPYC).", "r²SCAN relaxation of the stack in our DFT code, 10 runs (367 atoms): 485 to 1,009 s each on 16 vCPUs (AMD EPYC, Intel Xeon)."]}